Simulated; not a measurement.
{"formula": "Zr4PdC2", "space_group": "Cmcm", "property": "Bader charges", "method": {"name": "r²SCAN, with Bader's analysis of the density", "program": "our DFT code", "known_error": "In our tests on over 100 crystals, our DFT code's and VASP's mean charges of an element differed by 0.01 e in the median, and by about 0.3 e at most, in perchlorates, where our DFT code's match a calculation with all the electrons."}, "notes": ["Sites are numbered by element in the order of the structure's list, and are given only where an element's atoms differ by 0.05 e or more.", "A Bader charge is not an oxidation state: in a salt it's usually smaller, and in an alloy it also counts how the atoms share the space.", "Our own script averages the atoms' charges, and gives any maximum of the density on a bond between two like atoms of a non-metal or metalloid to those atoms.", "Electrons between the atoms, as in an electride, count as an atom's unless the density has a maximum there."], "values": {"mean_charges_e": {"Zr": 1.6, "Pd": -2.07, "C": -2.17}, "charges_of_unlike_sites_e": {"Zr1": 1.8, "Zr2": 1.29, "Zr3": 1.66}, "mean_basin_volumes_Å3": {"Zr": 14.4, "Pd": 26.5, "C": 15.5}}, "structure": {"cell": {"a": 3.377, "b": 11.306, "c": 12.06}, "sites": [["Zr", "4a", 0, 0, 0], ["Zr", "4c", 0, 0.4291, 0.25], ["Zr", "8f", 0, 0.2654, 0.6073], ["Pd", "4c", 0, 0.1097, 0.25], ["C", "8f", 0, 0.3641, 0.0592]], "relaxed_in": "r²SCAN", "starting_structure": "a calculated one from the Alexandria database"}, "ground_state": {"method": "r²SCAN", "program": "our DFT code", "energy_above_hull_meV_per_atom": 40, "magnetic_order": "none"}, "run_times": {"this_property": ["Our DFT code, r²SCAN single point with Bader charges (14 atoms, 450 k-points): 15 s on 16 vCPUs (AMD EPYC)."]}}